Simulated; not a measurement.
{"formula": "Na8Sb2Po", "space_group": "Immm", "property": "relaxed structure and formation energy", "method": {"name": "r²SCAN+rVV10", "program": "our DFT code", "known_error": "On compounds with a large volume per atom in our tests, it missed measured formation enthalpies by 0.06 eV per atom and volumes by 1.7% on average."}, "notes": ["A learned potential took the relaxation's first steps, and DFT finished it. No distortion of lower symmetry was looked for, except any that an order of spins or orbitals brings, so the crystal may be unstable against one.", "The values with spin–orbit coupling rest on a further run, with no atom moved. All the others leave it out. In our tests on six compounds, our DFT code and VASP differed by 0.01 eV per atom on average in the coupling's effect on the formation energy.", "The hull is built from a list of measured and predicted phases of these elements, in the same method. Most of those were relaxed by a learned potential and then loosely by DFT, which in a few left the potential's cell as it was.", "Without spin–orbit coupling, which lowers free atoms of Tl, Pb, Bi and Po, the cohesive energy is too high.", "The density takes Po's mass number as 209.", "A label such as Na1 counts that element's sites, in the structure's order.", "Our list of phases has no other structure of this formula, so none was compared.", "Nearly all the compounds of Po from which the hull is built are copies of like elements' compounds, so a missing competing phase is likelier than usual.", "Polonium has no stable isotope, so this crystal is radioactive.", "Without spin–orbit coupling, a narrow gap in r²SCAN+rVV10 of a compound of Sb, Te, Hg or Tl can be too wide as well as too narrow."], "values": {"formation_energy_eV_per_atom": -0.655, "energy_above_hull_meV_per_atom": 9, "cohesive_energy_eV_per_atom": 2.21, "band_gap_eV": 0.73, "gap_is_direct": false, "least_direct_gap_eV": 0.78, "density_g_per_cm3": 3.44, "volume_Å3_per_atom": 27.96, "magnetic_order": "none", "formation_energy_with_spin_orbit_eV_per_atom": -0.636, "band_gap_with_spin_orbit_eV": 0.66, "least_direct_gap_with_spin_orbit_eV": 0.66, "dimensions_of_bonding": 3, "is_polar": false, "nearest_neighbours_Å": {"Na–Na": 3.12, "Na–Sb": 3.15, "Na–Po": 3.2}, "neighbours": {"Na1": "7 Na (1 at 3.16, 2 at 3.52 and 4 at 3.61 Å), 2 Sb at 3.23 Å and 2 Po at 3.39 Å", "Na2": "8 Na (2 at 3.12, 4 at 3.32 and 2 at 3.52 Å), 4 Sb (2 at 3.46 and 2 at 3.74 Å) and 2 Po at 3.82 Å", "Na3": "6 Na at 3.12 to 3.61 Å, 3 Sb (2 at 3.15 and 1 at 3.27 Å) and 1 Po at 3.20 Å", "Sb": "12 Na at 3.15 to 3.74 Å [distorted anticuboctahedron]", "Po": "12 Na (4 at 3.20, 4 at 3.39 and 4 at 3.82 Å) [distorted cuboctahedron]"}, "lowest_mixture_of_other_formulas": [{"formula": "Na3Sb", "space_group": "P6_3/mmc", "share_of_atoms": 0.727, "formation_energy_eV_per_atom": -0.56, "structure_is_from": "the Materials Project"}, {"formula": "Na2Po", "space_group": "Fm-3m", "share_of_atoms": 0.273, "formation_energy_eV_per_atom": -0.943, "structure_is_by_analogy": true}], "energy_above_that_mixture_meV_per_atom": 9}, "structure": {"cell": {"a": 5.227, "b": 7.487, "c": 15.721}, "sites": [["Na", "4g", 0, 0.2891, 0], ["Na", "4i", 0, 0, 0.177], ["Na", "8l", 0, 0.2299, 0.3422], ["Sb", "4j", 0.5, 0, 0.3211], ["Po", "2b", 0, 0.5, 0.5]], "relaxed_in": "r²SCAN+rVV10", "before_relaxation": {"source": "a guess, made by putting other elements into another crystal's structure, with its cell estimated from like compounds, by learned potentials and a fit to DFT's volumes", "space_group": "Immm", "cell": {"a": 5.284, "b": 7.403, "c": 15.919}, "sites": [["Na", "4g", 0, 0.2879, 0], ["Na", "4i", 0, 0, 0.1803], ["Na", "8l", 0, 0.2316, 0.3425], ["Sb", "4j", 0.5, 0, 0.3219], ["Po", "2b", 0, 0.5, 0.5]]}}, "notes_on_the_results": {"notes": ["The formation energy is relative to bcc Na, rhombohedral Sb and simple cubic Po.", "The relaxed crystal is itself among the listed phases, one built by analogy with a form of Na₈Sb₂Te.", "No moments survive from a start with parallel spins.", "The band gap is indirect, from the zone-boundary point k = (0, 0, 1) to Γ. The least direct gap lies at Γ. Here k is in the reciprocal axes of the conventional cell.", "Spin–orbit coupling changes the gap by at most a third, and on average narrows the direct gaps by under a third of the least one, so the bands are taken not to be inverted by it."]}, "run_times": {"relaxation_and_ground_state": ["The learned potential PET-MAD, first guess at the structure, which DFT may not use (11 atoms): 15 s on 4 vCPUs (AMD EPYC).", "Our DFT code, r²SCAN+rVV10 single point, 3 runs (11 atoms): from 28 s (48 k-points) to 58 s (36 k-points, spin-polarised) on 4 vCPUs (Intel Xeon), summing to 2.1 min.", "Our DFT code, r²SCAN+rVV10 relaxation (11 atoms, 64 k-points, 7 steps): 30 s on 16 vCPUs (AMD EPYC).", "Our DFT code, r²SCAN+rVV10 single point with band energies (11 atoms, 72 k-points, bands at 78 k-points): 17 s on 16 vCPUs (Intel Xeon).", "Our DFT code, r²SCAN+rVV10 single point with band energies (11 atoms, 72 k-points, bands at 8 k-points): 34 s on 4 vCPUs (Intel Xeon).", "Our DFT code, r²SCAN+rVV10+SOC single point with band energies, 2 runs (11 atoms, 48 k-points): 62 s (bands at 9 k-points) and 82 s (with a search for the band edges over many further k-points) on 16 vCPUs.", "Together these used 62 vCPU-minutes."]}}